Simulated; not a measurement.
{"formula": "Cs3KNa2As2", "space_group": "P3m1", "property": "Bader charges", "method": {"name": "r²SCAN+rVV10, with Bader's analysis of the density", "program": "our DFT code", "known_error": "In our tests on over 100 crystals, our DFT code's and VASP's mean charges of an element differed by 0.01 e in the median, and by about 0.3 e at most, in perchlorates, where our DFT code's match a calculation with all the electrons."}, "notes": ["Sites are numbered by element in the order of the structure's list, and are given only where an element's atoms differ by 0.05 e or more.", "A Bader charge is not an oxidation state: in a salt it's usually smaller, and in an alloy it also counts how the atoms share the space.", "Our own script averages the atoms' charges, and gives any maximum of the density on a bond between two like atoms of a non-metal or metalloid to those atoms."], "caution": "The crystal's structure or ground state is in some doubt; see the notes after the results.", "values": {"mean_charges_e": {"Cs": 0.59, "K": 0.72, "Na": 0.75, "As": -2.0}, "charges_of_unlike_sites_e": {"As1": -2.04, "As2": -1.96}, "mean_basin_volumes_Å3": {"Cs": 42.7, "K": 25.1, "Na": 13.4, "As": 59.0}}, "structure": {"cell": {"a": 5.389, "c": 11.906}, "sites": [["Cs", "1a", 0, 0, 0], ["Cs", "1a", 0, 0, 0.3254], ["Cs", "1b", "1/3", "2/3", 0.5134], ["K", "1b", "1/3", "2/3", 0.8265], ["Na", "1c", "2/3", "1/3", 0.1601], ["Na", "1c", "2/3", "1/3", 0.6862], ["As", "1a", 0, 0, 0.6826], ["As", "1b", "1/3", "2/3", 0.1621]], "relaxed_in": "r²SCAN+rVV10", "starting_structure": "a calculated one from the Open Quantum Materials Database"}, "ground_state": {"method": "r²SCAN+rVV10", "program": "our DFT code", "energy_above_hull_meV_per_atom": 12, "magnetic_order": "none"}, "notes_on_the_results": {"notes": ["The remaining notes are on the crystal's structure and ground state.", "At its size, the gap in r²SCAN+rVV10 is typically 20 to 40% too narrow, by our tests, and can be under half the real one."]}, "run_times": {"this_property": ["Our DFT code, r²SCAN+rVV10 single point with Bader charges (8 atoms, 196 k-points): 28 s on 4 vCPUs (Intel Xeon)."]}}